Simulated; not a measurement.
{"material": "amorphous La₄₀Ti₃₂Ta₂₈ oxide", "nominal_atomic_percent": {"La": 13.61, "O": 65.99, "Ta": 9.52, "Ti": 10.88}, "how_its_cells_were_made": "The learned potential PET-MAD-S 1.6 cooled 6 melts of about 101 atoms (starting temperature 4000 to 4400 K) at 88 to 97 K/ps, with its pressure corrected to DFT's, to 45% of their starting temperature, and then to 300 K in a few ps. VASP, in r²SCAN+rVV10 without spin, then relaxed each glass's atoms and volume at 0 K. Springs kept the hot anions from pairing. So fast a quench leaves more disorder than a real glass has, and the composition may really crystallise or unmix.", "cell": "Number 4 of 6. One cell's values scatter about the glass's.", "atoms_in_the_cell": {"La": 14, "O": 68, "Ta": 10, "Ti": 11}, "structure": {"method": "A learned potential's quench, last relaxed in r²SCAN+rVV10 by our DFT code.", "cubic_cell_side_angstrom": 11.255, "positions_angstrom": {"La": [[10.04, 5.96, 4.17], [6.24, 5.4, 4.27], [2.05, 10.2, 6.78], [5.1, 10.36, 3.62], [9.71, 8.36, 7.15], [10.49, 10.08, 0.37], [5.44, 4.52, 0.43], [2.45, 2.37, 0.28], [0.67, 5.99, 0.36], [9.81, 10.77, 4.05], [10.82, 4.54, 8.14], [3.1, 4.89, 8.9], [2.76, 4.7, 3.06], [5.98, 10.55, 7.52]], "O": [[4.46, 3.69, 4.46], [8.95, 9.25, 2.27], [1.18, 8.41, 4.88], [0.51, 9.95, 2.51], [4.27, 9.53, 5.78], [2.79, 4.73, 0.37], [7.13, 2.48, 10.9], [10.96, 6.52, 6.38], [5.85, 5.91, 9.31], [8.34, 10.2, 7.5], [0.48, 1.04, 11.23], [0.55, 8.76, 8.1], [9.12, 1.36, 5.66], [3.56, 7.12, 9.53], [1.16, 8.62, 11.03], [7.97, 1.45, 8.01], [0.48, 3.67, 1.87], [8.01, 4.79, 6.15], [3.29, 8.96, 2.96], [5.93, 7.81, 4.62], [9.94, 5.28, 10.39], [2.37, 6.99, 1.88], [9.69, 7.94, 10.75], [1.92, 3.22, 4.84], [7.34, 10.12, 4.35], [9.01, 2.96, 1.13], [4.87, 10.89, 1.07], [5.51, 8.18, 7.72], [4.08, 0.71, 6.91], [6.95, 7.91, 10.7], [2.22, 1.07, 9.16], [2.8, 7.6, 7.02], [8.34, 6.6, 8.38], [5.64, 9.71, 9.73], [10.38, 0.01, 9.17], [4.57, 8.2, 0.22], [11.13, 1.64, 3.86], [6.68, 1.1, 2.47], [9.27, 3.62, 3.59], [3.33, 3.03, 7.28], [11.1, 1.86, 7.47], [4.82, 6.03, 2.28], [7.69, 5.31, 0.16], [1.11, 5.79, 4.22], [5.56, 5.94, 6.58], [9.17, 8.22, 4.83], [3.49, 6.47, 4.91], [6.19, 8.76, 2.1], [6.91, 2.78, 4.72], [4.38, 1.18, 4.3], [1.13, 6.32, 9.35], [7.68, 10.92, 0.25], [10.48, 3.74, 5.83], [9.97, 2.68, 9.82], [4.15, 2.78, 1.91], [1.14, 3.4, 9.61], [1.7, 5.0, 7.0], [5.92, 3.5, 7.79], [10.67, 10.54, 6.32], [9.5, 0.78, 1.96], [2.97, 9.64, 8.8], [1.81, 1.03, 5.79], [7.96, 6.54, 3.18], [5.53, 1.02, 9.03], [11.14, 7.26, 2.4], [4.15, 2.99, 9.95], [7.99, 4.05, 8.98], [6.45, 3.89, 2.39]], "Ta": [[9.61, 0.44, 7.47], [6.86, 5.13, 7.75], [5.5, 2.5, 3.27], [8.39, 6.73, 10.32], [1.87, 8.23, 9.35], [1.32, 8.36, 3.0], [7.76, 8.44, 3.43], [1.6, 6.49, 5.92], [6.07, 9.78, 0.34], [4.58, 7.66, 6.03]], "Ti": [[0.3, 1.62, 9.51], [3.77, 1.7, 8.51], [8.83, 3.76, 10.72], [10.36, 2.63, 2.42], [4.13, 7.66, 1.86], [7.88, 1.3, 1.14], [6.8, 2.33, 9.0], [0.45, 2.34, 5.47], [3.34, 2.13, 5.64], [5.25, 7.79, 9.54], [8.61, 3.08, 5.26]]}}, "density": {"method": "The volume that VASP's r²SCAN+rVV10 gave after the learned potential's quench.", "known_error": "It was 4% from the measured density (root mean square) in 45 oxide glasses and dense films.", "g_per_cm3": 6.25}, "thermal_conductivity": {"method": "Calculated by the harmonic theory of Allen and Feldman, in r²SCAN+rVV10 without spin, by our plane-wave PAW DFT code. That relaxed the cell's atoms again at its volume, to 0.003 eV/Å, and found its force constants by perturbation theory, at 500 eV and Γ. They were interpolated to 4×4×4 wavevectors, with the long-ranged forces of the Born charges. A mode's diffusivity sums its couplings to the others by the heat flux, and we gave that sum's delta function a Gaussian's standard deviation of 1 meV, which is four spacings of the lower half of the modes. The modes have Bose–Einstein statistics, and the structure is frozen at every temperature. Anharmonicity, the long free paths of sound waves, any electrons' heat and a film's interfaces are left out.", "known_error": "It usually reads low, and it failed its check on films. For about 55 bulk oxide glasses at room temperature, it gave a median 0.8 of the measured value, and 0.65 to 1.1 for eight in ten. About a quarter of those were measured as diffusivities, which we multiplied by our own heat capacities. For 19 oxide and nitride films the median was 0.8 too, but that range was 0.5 to 1.6, and it predicted the changes between one laboratory's films no better than assuming none. In–Zn and In–Ga–Zn oxides read 0.45 to 0.75, and no oxide of Hf or Zr could be checked. Other temperatures are nearly unchecked, and the cold values can be much lower still, as Si₃N₄'s was at 100 K.", "at_300_k_w_per_m_k": 0.768, "along_x_y_and_z_at_300_k_w_per_m_k": [0.796, 0.697, 0.81], "by_temperature_w_per_m_k": {"100 K": 0.387, "150 K": 0.532, "200 K": 0.637, "250 K": 0.713, "300 K": 0.768, "400 K": 0.836, "500 K": 0.874, "600 K": 0.897}}, "dielectric_response": {"method": "Perturbation theory in r²SCAN+rVV10 by our DFT code, on a shifted 2×2×2 mesh, with the ions' part from the harmonic modes at Γ. One soft mode can dominate that part in a cell.", "known_error": "These weren't themselves checked against measurements. In 356 oxide cells both constants were a median 2% above those of a method in VASP, whose static constant erred by about 25% against measured oxides. That one was 1.6 to 1.8 times too high for five of nine films with much La or Zr, and only 0.4 to 0.6 of the four highest measured constants, those of Nb₂O₅, SrTa₂O₆, LaLuO₃ and a bismuth borate.", "electronic_dielectric_constant": 4.5, "static_dielectric_constant": 22.9, "mean_born_charges_e": {"La": 4.33, "O": -2.53, "Ta": 5.82, "Ti": 4.81}}, "run_times": ["r²SCAN+rVV10 relaxation, perturbation theory with a field and Allen–Feldman sums in our DFT code (103 atoms): 678 s on 16 vCPUs (AMD EPYC)."]}